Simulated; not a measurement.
{"formula": "Cs2PbO3", "space_group": "Cmcm", "property": "effective masses", "method": {"name": "r²SCAN without spin–orbit coupling or phonons, as the bare bands' conductivity masses, averaged over each edge's carriers at 300 K", "program": "The DFT code and BoltzTraP2 26.3.1", "known_error": "We have no test on bands as narrow as its holes', whose masses depend strongly on the functional, and whose real carriers often hop as small polarons, while in our tests the electrons' masses of 12 semiconductors were 8% off HSE06's."}, "notes": ["A carrier's mass is the harmonic mean over directions.", "The distance to the next band is the least at one k-point, among the states within 0.1 eV of the edge.", "Coordinates of k are in the reciprocal axes of the conventional cell.", "The remaining notes are on the crystal's structure and ground state.", "The gap in r²SCAN is typically 20 to 30% too narrow, by our tests."], "values": {"electron_mass_mₑ": 0.54, "electron_masses_by_direction_mₑ": {"along c": 0.41, "along a": 0.62, "along b": 0.69}, "electron_density_of_states_mass_mₑ": 0.53, "effective_density_of_conduction_states_at_300_K_per_cm3": 9.8e+18, "conduction_bottom_at": "Γ", "distance_to_the_next_conduction_band_eV": 1.66, "hole_mass_mₑ": 6.7, "hole_masses_by_direction_mₑ": {"along c": 2.8, "along b": 23, "along a": 24}, "hole_density_of_states_mass_mₑ": 9.9, "effective_density_of_valence_states_at_300_K_per_cm3": 7.9e+20, "valence_top_at": "near k = (0.34, 0, 0)", "distance_to_the_next_valence_band_eV": 0.0}, "structure": {"cell": {"a": 11.381, "b": 7.843, "c": 6.087}, "sites": [["Cs", "8g", 0.1627, 0.1459, 0.25], ["Pb", "4c", 0, 0.5889, 0.25], ["O", "4c", 0, 0.849, 0.25], ["O", "8e", 0.3757, 0, 0]], "relaxed_in": "r²SCAN", "starting_structure": "a calculated one from the Materials Project"}, "ground_state": {"method": "r²SCAN", "program": "dft", "energy_above_hull_meV_per_atom": 0, "magnetic_order": "none"}, "notes_on_the_results": {"notes": ["The valence band comes within 0.02 eV of its top at Γ too."]}, "run_times": {"this_property": ["r²SCAN single point with band energies, 3 runs (12 atoms, 36 k-points): from 7 s (bands at 1 k-point) to 15 s (bands at 45 k-points) on 4 vCPUs (AMD EPYC), summing to 36 s.", "r²SCAN single point with band energies, 4 runs (12 atoms, 36 k-points): from 11 s (bands at 230 k-points) to 13 s (bands at 320 k-points) on 16 vCPUs (AMD EPYC), summing to 50 s.", "BoltzTraP2, band interpolation and Boltzmann transport (12 atoms, 8 bands, 517 irreducible k-points): 16 s on 4 vCPUs (Intel Xeon).", "Together these used 17 vCPU-minutes."]}}